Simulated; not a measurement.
{"formula": "Sr2Au2Ga", "space_group": "C2/c", "property": "Mössbauer parameters", "of": {"nucleus": "197Au"}, "method": {"name": "r²SCAN", "program": "dft", "known_error": "Those of linear gold(I) were 11 to 38% too small, and those of square-planar gold(III) up to 1.9 mm/s off, most of all where the measured one is near zero."}, "notes": ["Spin–orbit coupling is left out, which can move the gradients at and beside Au. In our tests it moved some heavy elements' by next to nothing, and Bi's in Bi₂Se₃ by over half.", "The line was fitted to shifts from −1.47 to +2.45 mm/s, so one outside that range may be further off."], "values": {"sites": {"Au": {"isomer_shift_mm_per_s": null, "quadrupole_splitting_mm_per_s": 3.35, "Vzz_1e21_V_per_m2": 31.3, "asymmetry": 0.23, "Vzz_axis": "at 88° to its shortest bond (to Ga)"}}}, "structure": {"cell": {"a": 10.7, "b": 6.045, "c": 8.253, "beta": 103.96}, "sites": [["Sr", "8f", 0.1509, 0.1334, 0.1506], ["Au", "8f", 0.1294, 0.3701, 0.4937], ["Ga", "4e", 0, 0.6396, 0.25]], "relaxed_in": "r²SCAN", "starting_structure": "a calculated one, made by putting other elements into a structure from the Materials Project or the Crystallography Open Database and relaxing it with the learned potential PET-OMat"}, "ground_state": {"method": "r²SCAN", "program": "dft", "energy_above_hull_meV_per_atom": 67, "magnetic_order": "none"}, "notes_on_the_results": {"notes": ["The parameters are for atoms at rest. Velocities are for the γ ray of 77.3 keV. The splitting has the sign of eQVzz, for the ground level's tabulated quadrupole moment Q of +547 mb (Stone, IAEA, INDC(NDS)-0833, 2021).", "At Au the isomer shift comes out as +5.44 mm/s.", "By Löwdin's projections in the DFT code, Au's d orbitals hold 9.65 electrons, and dxy + dx²−y² − (dxz + dyz)/2 − dz² is −0.01, with z along the axis of Vzz. These counts move charge from anions to cations, so they compare only between sites with like neighbours, and to about 0.03 electron. A positive imbalance makes Vzz more positive, but uneven p orbitals, which aren't counted, often outweigh it.", "The isomer shift is against a source in Pt, from the density at the nucleus by a straight line that is fitted to the measured shifts of 12 sites. It misses those by nearly a fifth of their range, so the shift isn't given as a value."]}, "run_times": {"this_property": ["r²SCAN single point with electric field gradients (10 atoms, 1,568 k-points): 60 s on 16 vCPUs (Intel Xeon).", "r²SCAN single point with electric field gradients on a coarser k-mesh as a check (10 atoms, 784 k-points): 1.8 min on 4 vCPUs (Intel Xeon).", "r²SCAN single point (10 atoms, 320 k-points): 17 s on 16 vCPUs (AMD EPYC).", "Together these used 28 vCPU-minutes."]}}